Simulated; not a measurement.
{"formula": "Sr3CaPu2N6", "space_group": "C2/m", "property": "relaxed structure and formation energy", "method": {"name": "r²SCAN", "program": "dft", "known_error": "On compounds of Pa to Cm in our tests, with or without rVV10, it missed over 50 measured formation enthalpies by 0.07 to 0.08 eV per atom and 147 volumes by 2.2% on average."}, "notes": ["A learned potential took the relaxation's first steps, and DFT finished it. No distortion of lower symmetry was looked for, except any that an order of spins or orbitals brings, so the crystal may be unstable against one.", "The values with spin–orbit coupling rest on a further run, with no atom moved and the spins started along c. All the others leave it out. With Pa to Cm we haven't tested the coupling's effect on the formation energy against measurement, and it can differ much between functionals and between programs.", "The hull is built from a list of measured and predicted phases of these elements, in the same method. Most of those were relaxed by a learned potential and then loosely by DFT, which in a few left the potential's cell as it was.", "In our tests the cohesive energies of Th to Cm missed by up to 1 eV per atom.", "The density takes Pu's mass number as 244.", "A label such as Sr1 counts that element's sites, in the structure's order.", "The formation energy is relative to fcc Sr (ferromagnetic in r²SCAN, unlike the real metal; the moments lower that metal by about 8 meV per Sr atom), fcc Ca, distorted δ-Pu (not its usual form, antiferromagnetic in r²SCAN, unlike the real metal) and N₂ molecules.", "Our list of phases has no other structure of this formula, so none was compared.", "A partly filled 5f shell has several states in r²SCAN, and a calculation can end in one that is up to 0.1 eV per atom above the lowest, with another gap and another ranking of the magnetic orders.", "The moments on plutonium are the spins alone, without the orbital moment, which opposes the spin and is usually as large or larger. The real moments on plutonium, and their order, may be quite different, or they may vanish.", "Plutonium has no stable isotope, so this crystal is radioactive.", "r²SCAN can choose the wrong magnetic order, or give one to a crystal that really has none."], "caution": "Some of these results are doubtful; see the notes after them.", "values": {"formation_energy_eV_per_atom": -1.198, "energy_above_hull_meV_per_atom": 0, "cohesive_energy_eV_per_atom": 4.75, "band_gap_eV": 0.51, "gap_is_direct": false, "least_direct_gap_eV": 0.69, "density_g_per_cm3": 7.38, "volume_Å3_per_atom": 16.4, "magnetic_order": "ferromagnetic", "kind_of_order_is_decided_in_this_method": false, "net_moment_μB_per_formula_unit": 6.0, "formation_energy_with_spin_orbit_eV_per_atom": -1.244, "band_gap_with_spin_orbit_eV": 0.41, "dimensions_of_bonding": 3, "is_polar": false, "nearest_neighbours_Å": {"Pu–N": 2.03, "Ca–N": 2.41, "Sr–N": 2.52}, "neighbours": {"Sr1 and Sr2": "6 N at 2.52 to 2.79 Å [SrN₆ octahedron, uneven bonds, angles 76 to 100°]", "Ca": "6 N (2 at 2.41 and 4 at 2.62 Å) [CaN₆ octahedron, angles 78 to 102°]", "Pu": "6 N (2 at 2.03 to 2.06 and 4 at 2.38 to 2.66 Å, the nearest two 174° apart), 2 Ca at 3.50 Å, 5 Sr (1 at 3.52, 2 at 3.59 and 2 at 3.65 Å) and 4 Pu (2 at 3.59 and 2 at 3.68 Å) [PuN₆ octahedron, uneven bonds, angles 82 to 101°]", "N1": "2 Pu at 2.38 Å, 1 Ca at 2.41 Å and 3 Sr (1 at 2.52 and 2 at 2.73 Å)", "N2": "3 Pu (1 at 2.06 and 2 at 2.66 Å) and 3 Sr (2 at 2.71 and 1 at 2.76 Å)", "N3": "1 Pu at 2.03 Å, 2 Ca at 2.62 Å and 3 Sr (2 at 2.65 and 1 at 2.79 Å)"}, "shortest_distances_of_other_pairs_Å": {"Sr–Ca": 3.51, "Sr–Sr": 3.52, "Ca–Ca": 3.68}, "lowest_mixture_of_other_formulas": [{"formula": "SrPuN2", "space_group": "R-3m", "share_of_atoms": 0.444, "formation_energy_eV_per_atom": -1.328, "structure_is_by_analogy": true}, {"formula": "Sr4PuN5", "space_group": "I4", "share_of_atoms": 0.347, "formation_energy_eV_per_atom": -0.988, "structure_is_from": "Alexandria"}, {"formula": "Ca4PuN5", "space_group": "I4/m", "share_of_atoms": 0.208, "formation_energy_eV_per_atom": -1.224, "structure_is_from": "Alexandria"}], "energy_above_that_mixture_meV_per_atom": -10}, "structure": {"cell": {"a": 15.075, "b": 3.678, "c": 7.365, "beta": 105.4}, "sites": [["Sr", "2a", 0, 0, 0], ["Sr", "4i", 0.3366, 0, 0.6585], ["Ca", "2c", 0, 0, 0.5], ["Pu", "4i", 0.3315, 0, 0.1779], ["N", "4i", 0.1651, 0, 0.6157], ["N", "4i", 0.1896, 0, 0.0907], ["N", "4i", 0.4712, 0, 0.2371]], "relaxed_in": "r²SCAN", "before_relaxation": {"source": "a calculated one from the Alexandria database", "space_group": "C2/m", "cell": {"a": 15.411, "b": 3.616, "c": 7.298, "beta": 105.21}, "sites": [["Sr", "2a", 0, 0, 0], ["Sr", "4i", 0.3366, 0, 0.6643], ["Ca", "2c", 0, 0, 0.5], ["Pu", "4i", 0.3326, 0, 0.1724], ["N", "4i", 0.1666, 0, 0.621], ["N", "4i", 0.1855, 0, 0.0674], ["N", "4i", 0.4731, 0, 0.24]]}}, "notes_on_the_results": {"notes": ["Through its 6 N, Sr1 shares edges with 6 Sr, 2 Ca and 4 Pu, and corners with 4 Ca and 2 Pu. Through its 6 N, Sr2 shares edges with 6 Sr, 2 Ca and 4 Pu, and corners with 1 Ca and 5 Pu. Through its 6 N, Ca shares edges with 6 Sr, 2 Ca and 4 Pu, and corners with 6 Sr. Through its 6 N, Pu shares edges with 6 Sr, 2 Ca and 4 Pu, and corners with 6 Sr.", "The magnetic order is undecided, since the lowest states are too close to rank with confidence.", "The band gap is indirect, from the zone-boundary point k = (1, 0, 0) to a point near k = (0, 0, 0.33). Both edges of the gap belong to the majority spin. The least direct gap within one spin lies at a point near k = (0.41, 0, 0.14). r²SCAN puts the filled 5f levels of plutonium too high and the empty ones too low, so the real gap may be much wider than r²SCAN's. Here k is in the reciprocal axes of the conventional cell.", "Spin–orbit coupling changes the gap by at most a third, and on average narrows the direct gaps by under a third of the least one, so the bands are taken not to be inverted by it."]}, "run_times": {"relaxation_and_ground_state": ["The learned potential PET-OMat, first guess at the structure, which DFT may not use (12 atoms): 6 s on 4 vCPUs (AMD EPYC).", "r²SCAN single point (12 atoms, 60 k-points, spin-polarised): 53 s on 4 vCPUs (Intel Xeon).", "r²SCAN single point, 37 runs: from 9 s (12 atoms, 270 k-points, light settings) to 9.6 min (24 atoms, 144 k-points, spin-polarised, light settings) on 16 vCPUs, summing to 96 min.", "r²SCAN single point, 4 runs (spin-polarised): from 7.6 min (48 atoms, 96 k-points, light settings) to 17 min (24 atoms, 320 k-points) on 32 vCPUs (Intel Xeon), summing to 48 min.", "r²SCAN relaxation, 6 runs (spin-polarised): from 2.2 min (12 atoms, 192 k-points, 10 steps) to 7.0 min (24 atoms, 48 k-points, 11 steps) on 16 vCPUs, summing to 32 min.", "r²SCAN relaxation, 4 runs (24 atoms, spin-polarised): from 10 min (48 k-points, 9 steps) to 31 min (96 k-points, 11 steps) on 32 vCPUs (Intel Xeon), summing to 75 min.", "r²SCAN single point, with its SCF unconverged, 2 runs (24 atoms, 320 k-points, spin-polarised): 4.8 to 14 min each on 16 vCPUs.", "r²SCAN single point with band energies, 3 runs (12 atoms, 640 k-points, spin-polarised): from 41 s (bands at 22 k-points) to 2.1 min (bands at 196 k-points) on 16 vCPUs, summing to 4.1 min.", "r²SCAN single point with band energies (12 atoms, 80 k-points, bands at 16 k-points, spin-polarised): 54 s on 4 vCPUs (Intel Xeon).", "r²SCAN+SOC single point with band energies, 2 runs (12 atoms, 80 k-points): 60 s (bands at 16 k-points) and 4.5 min (with a search for the band edges over many further k-points) on 16 vCPUs.", "Together these used 107 vCPU-hours."]}}